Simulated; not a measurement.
{"formula": "SrNi4As3", "space_group": "P4/mmm", "property": "plasma frequency and Fermi velocity", "method": {"name": "r²SCAN", "program": "The DFT code and BoltzTraP2 26.3.1", "known_error": "In our tests on 28 metals, its plasma frequencies missed the measured ones by 13% in the median and were mostly too high, most of all in the magnets Fe and FeSn, at 1.7 and 2.6 times the measured."}, "notes": ["BoltzTraP2 interpolated the bands from 360 irreducible k-points. The sums over the Fermi surface are at 300 K, without spin–orbit coupling. The plasma frequency is Drude's, unscreened. All electrons are taken to have one mean free path λ, which isn't calculated. Correlations that make electrons heavier are left out."], "structure": {"cell": {"a": 3.886, "c": 8.797}, "sites": [["Sr", "1a", 0, 0, 0], ["Ni", "4i", 0, 0.5, 0.3471], ["As", "1b", 0, 0, 0.5], ["As", "2h", 0.5, 0.5, 0.2018]], "relaxed_in": "r²SCAN", "starting_structure": "a calculated one from the Alexandria database"}, "values": {"plasma_frequency_eV": 4.26, "rms_fermi_velocity_1e5_m_per_s": 4.22, "resistivity_times_mean_free_path_1e-16_ohm_m2": 11.8, "lowest_plasma_frequency_eV": 1.86, "highest_plasma_frequency_eV": 5.05, "resistivity_times_mean_free_path_along_best_axis_1e-16_ohm_m2": 8.43, "resistivity_times_mean_free_path_along_worst_axis_1e-16_ohm_m2": 57.1}, "ground_state": {"method": "r²SCAN", "program": "dft", "energy_above_hull_meV_per_atom": 52, "magnetic_order": "none"}, "notes_on_the_results": {"notes": ["The plasma frequency is 5.05 eV in the ab plane and 1.86 along c, with a root mean square of 4.26. On their own k-mesh, these sums have 0.65 states per eV and atom at the Fermi level.", "The resistivity times λ is 8.43 × 10⁻¹⁶ Ω m² in the ab plane and 57.1 along c, with a harmonic mean of 11.8."]}, "run_times": {"this_property": ["r²SCAN single point with band energies, 2 runs (8 atoms, 300 k-points): 16 s (bands at 72 k-points) and 18 s (bands at 147 k-points) on 4 vCPUs (AMD EPYC).", "r²SCAN single point with band energies, 3 runs (8 atoms, 300 k-points): from 7 s (bands at 360 k-points) to 13 s (bands at 320 k-points) on 16 vCPUs (AMD EPYC), summing to 31 s.", "BoltzTraP2, band interpolation and Boltzmann transport, 3 runs (8 atoms, 7 bands): from 6 s (72 irreducible k-points) to 7 s (360 irreducible k-points) on 4 vCPUs (AMD EPYC), summing to 19 s.", "Together these used 12 vCPU-minutes."]}}